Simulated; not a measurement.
{"formula": "Be2Sn2As3P", "space_group": "C2", "property": "spin–orbit splittings at the band edges", "method": {"name": "r²SCAN with spin–orbit coupling", "program": "dft", "known_error": "In our tests on 11 semiconductors with no atom heavier than tellurium, r²SCAN's split-off energies were typically 5% under the measured ones (in Carrier and Wei, arXiv:cond-mat/0403409), while its gaps are usually too narrow, and its spin splittings have had only one test against measurement (Sakano et al., arXiv:1205.3005)."}, "notes": ["The bands, and so the gap, were made self-consistent with spin–orbit coupling, with no atom moved.", "Coordinates of k are in the reciprocal axes of the conventional cell."], "values": {"r²SCAN_gap_without_the_coupling_eV": 0.99, "r²SCAN_gap_with_the_coupling_eV": 0.9, "valence_top_at": "near k = (0.02, 0, −0.01)", "conduction_bottom_at": "near k = (0.72, 0, 0)", "valence_split_off_energy_eV": 0.27, "valence_spin_splitting_meV": 8, "valence_spin_splitting_coefficient_α_eV_Å": 0.4, "conduction_spin_splitting_meV": 5}, "structure": {"cell": {"a": 12.473, "b": 5.562, "c": 5.56, "beta": 116.28}, "sites": [["Be", "4c", 0.1214, 0, 0.3804], ["Sn", "4c", 0.1241, 0.4877, 0.87], ["As", "2a", 0, 0.7955, 0], ["As", "4c", 0.2499, 0.7439, 0.6951], ["P", "2b", 0, 0.1954, 0.5]], "relaxed_in": "r²SCAN", "starting_structure": "a calculated one from the Open Quantum Materials Database"}, "ground_state": {"method": "r²SCAN", "program": "dft", "energy_above_hull_meV_per_atom": 3, "magnetic_order": "none"}, "notes_on_the_results": {"notes": ["Without the coupling, the valence edge at Γ has three levels within 198 meV. With it, the second pair of levels there lies 103 meV lower than the first, and the third 373 meV lower. That fits one threefold level which the crystal field has split, with a split-off energy of 270 meV, though the levels' orbitals weren't examined.", "Without the coupling, the conduction edge isn't a threefold level that lies clear of the other bands, so it gets no split-off energy.", "Spins at the valence edge: the band's two branches lie 8.4 meV apart. The edge lies 0.013 Å⁻¹ from Γ, where time reversal makes them meet, and 2.1 meV higher than the band there. Near Γ they part by 2αk, with a linear coefficient α of 0.40 eV Å roughly along [0 0 1], 0.08 along [0 1 0], and next to nothing at right angles to both. The spins keep mostly to one axis, along [3 0 −1]. Their component along it makes up 100% of their squared length, with each direction of k weighted by its splitting squared. But the spin–orbit field that splits the branches keeps less to one axis than the spins do, since they follow it more fully along some axes than along others. The field's share, which is the largest α² over the sum of α² along α's three principal axes, is 96%, and counts as the overall share.", "Spins at the conduction edge: the band's two branches lie 5.5 meV apart. The edge lies 0.154 Å⁻¹ from the zone-boundary point k = (1, 0, 0), where time reversal makes them meet, and 107 meV lower than the band there. That is more than the splitting, so the edge has been moved by something else, and no Rashba coefficient describes it. Close to that point the band's branches part by 2αk, with α of 0.52 eV Å roughly along [1 0 2], 0.21 along [0 1 0], and 0.11 at right angles to both, which doesn't count as the edge's.", "The remaining notes are on the crystal's structure and ground state.", "At its size, the gap in r²SCAN is typically 20 to 40% too narrow, by our tests, and can be under half the real one."]}, "run_times": {"this_property": ["r²SCAN+SOC single point with band energies (8 atoms, 96 k-points, with a search for the band edges): 84 s on 16 vCPUs (AMD EPYC)."]}}